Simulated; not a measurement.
{"material": "K on AlN(0001)", "family": "contacts to nitride semiconductors", "design": {"semiconductor": "AlN", "face": "(0001)", "contact": "K"}, "name": "K on AlN(0001)", "semiconductor": "AlN", "semiconductor_face": "(0001)", "contact": "K", "contact_structure": "bcc", "contact_space_group": "Im-3m", "spin": "none, so any magnetic order is left out", "terminating_element": null, "segregated_element": null, "method": "Periodic cells of alternating semiconductor and contact, each with two interfaces and its own orientation of the contact, which takes the strain. The learned potential PET-MAD chose each cell's endings and arrangement. Our DFT code then relaxed all but the semiconductor's middle in r²SCAN (PAW, 480 eV). A barrier joins r²SCAN's Fermi level to the bulk's HSE06 band edges through the electrostatic potential in that middle, with spin–orbit coupling in the valence edge. It is the named face's, and the interface energy is the mean of that face's and the opposite one's. The interface energy is against the bulk semiconductor and the strained contact, whose strain energy is the learned potential's, at the chemical potentials given, and against the pure element for any added atoms. A relaxation has settled once its forces are under 0.12 eV/Å and the next step promises under 0.03 eV, or once they are under 0.35 eV/Å and two steps have gained under 0.03 eV.", "check_against_measurements": {"summary": "This method failed its comparison with measurements on such contacts. Against published electron barriers of 13 contacts on GaN and AlN, it was 1.16 eV off (root mean square), though studies of n-type and p-type layers differ by more than that among themselves. Within one study, the difference between two contacts was 1.00 eV off, which is worse than the 0.42 eV of predicting none. AlGaN₂, BN, most compounds and interface energies are unchecked. That comparison came before the search was made to favour stoichiometric faces, and a rerun of most of its cases was still worse than predicting none. The calculated gaps of GaN and AlN are 3.15 and 5.61 eV, against a measured 3.43 (Liu et al., MRS Proceedings) and 6.02 (Physical Review B 82, 075208, 2010). So these values are this method's, and aren't known to be a real contact's.", "properties": {}}, "notes": ["with one cell, the barrier is that of the arrangement found, and another search could give a different one", "on this polar face the barrier is rough, as the potential's slope in the semiconductor's middle is followed in a straight line to the face", "every interface is clean and at 0 K; the search lets the outer 3 to 4 Å of each crystal mix, which for a reactive metal can take up most or all of the contact, as that may be only 11 Å thick", "the search is short and can miss the lowest arrangement, and the barriers have no image lowering or band bending", "the k-mesh is shifted to leave out the zone's centre, so states at a band's very edge aren't sampled; a negative barrier means that the Fermi level lies in the band, and its size is rough", "VASP supplied the band edges' small steps from the k-mesh to the true extrema, and the spin–orbit shift", "the search could add or remove outer atoms, so the element that meets the contact needn't be the one that usually ends this face"], "electron_barrier_eV": 1.63, "hole_barrier_eV": 3.98, "hse06_band_gap_eV": 5.61, "interface_energy_J_per_m2": 1.95, "values_are": "means over the cells", "cells_without_a_result": 0, "barrier_standard_error_eV": 0.27, "barrier_standard_error_is": "from the 0.27 eV by which such a contact's cells usually scatter", "chemical_potentials_against_the_elements_eV": {"Al": -1.63, "N": -1.63, "K": 0.0}, "cells": [{"contact_face": "(110)", "contact_strains_percent": [0.7, -4.1], "area_angstrom2": 58.5, "formula": "Al63K13N64", "electron_barrier_eV": 1.63, "hole_barrier_eV": 3.98, "interface_energy_J_per_m2": 1.95, "rough_electron_barrier_at_the_opposite_face_eV": 4.12, "k_mesh": [6, 4, 1], "largest_force_eV_per_angstrom": 0.161, "relaxation_settled": true, "thickest_mixed_layer_angstrom": 0.0, "contact_atoms": 13, "contact_atoms_over_3.6_angstrom_from_the_semiconductors": 6, "structure_from_the_learned_potential": {"lattice_angstrom": [[0.0, 5.38, 0.0], [-10.871, -2.69, 0.0], [4.161, 3.784, 37.244]], "species": ["K", "K", "K", "K", "Al", "N", "N", "N", "N", "N", "N", "N", "Al", "Al", "Al", "Al", "Al", "Al", "Al", "N", "N", "N", "N", "N", "N", "N", "Al", "Al", "Al", "Al", "Al", "Al", "Al", "N", "N", "N", "N", "N", "N", "N", "Al", "Al", "Al", "Al", "Al", "Al", "Al", "N", "N", "N", "N", "N", "N", "N", "Al", "Al", "Al", "Al", "Al", "Al", "Al", "N", "N", "N", "N", "N", "N", "N", "Al", "Al", "Al", "Al", "Al", "Al", "Al", "N", "N", "N", "N", "N", "N", "N", "Al", "Al", "Al", "Al", "Al", "Al", "Al", "N", "N", "N", "N", "N", "N", "N", "Al", "Al", "Al", "Al", "Al", "Al", "Al", "N", "N", "N", "N", "N", "N", "N", "Al", "Al", "Al", "Al", "Al", "Al", "Al", "N", "N", "N", "N", "N", "Al", "N", "N", "Al", "Al", "Al", "Al", "Al", "K", "N", "K", "K", "K", "K", "K", "K", "K", "K"], "cartesian_positions_angstrom": [[-1.849, 0.918, -12.448], [-9.15, -1.798, -12.41], [-4.132, 3.837, -12.481], [-7.126, 1.047, -12.407], [-0.014, 3.57, -11.414], [-9.427, 0.014, -10.337], [-1.444, 2.704, -10.332], [-0.004, 5.23, -10.31], [-7.773, 2.698, -10.256], [-3.109, 0.016, -10.255], [-6.23, 0.04, -10.212], [-4.64, 2.739, -10.197], [-7.733, -0.899, -9.706], [-3.136, 1.8, -9.71], [-6.181, 1.838, -9.67], [-10.873, -1.034, -9.637], [-4.686, -0.847, -9.654], [-1.656, 4.484, -9.608], [-9.227, 1.79, -9.602], [-7.792, -0.888, -7.775], [-10.87, -0.944, -7.766], [-3.077, 1.804, -7.774], [-9.319, 1.776, -7.73], [-1.553, 4.467, -7.733], [-6.212, 1.814, -7.733], [-4.66, -0.873, -7.725], [-4.649, 2.704, -7.205], [-6.223, 0.016, -7.201], [-7.756, 2.701, -7.177], [-3.114, 0.014, -7.174], [-9.32, -0.019, -7.163], [-1.55, 2.673, -7.164], [-10.872, 2.658, -7.142], [-9.325, -0.006, -5.266], [-6.22, 0.0, -5.277], [-7.768, 2.693, -5.269], [-3.102, 0.004, -5.268], [-4.651, 2.69, -5.279], [-0.0, -0.006, -5.256], [-1.546, 2.684, -5.266], [-0.0, 1.788, -4.674], [-7.762, -0.896, -4.684], [-9.312, 1.79, -4.682], [-4.664, -0.896, -4.698], [-6.207, 1.794, -4.697], [-1.559, 4.48, -4.681], [-3.109, 1.794, -4.684], [0.0, 1.793, -2.781], [-7.765, -0.897, -2.781], [-9.318, 1.793, -2.781], [-4.659, -0.897, -2.781], [-6.212, 1.793, -2.781], [-1.553, 4.483, -2.781], [-3.106, 1.793, -2.781], [-9.318, 0.0, -2.193], [-6.212, 0.0, -2.193], [-7.765, 2.69, -2.193], [-3.106, 0.0, -2.193], [-4.659, 2.69, -2.193], [0.0, 0.0, -2.193], [-1.553, 2.69, -2.193], [-9.318, 0.0, -0.294], [-6.212, 0.0, -0.294], [-7.765, 2.69, -0.294], [-3.106, 0.0, -0.294], [-4.659, 2.69, -0.294], [0.0, 0.0, -0.294], [-1.553, 2.69, -0.294], [0.0, 1.793, 0.294], [-7.765, -0.897, 0.294], [-9.318, 1.793, 0.294], [-4.659, -0.897, 0.294], [-6.212, 1.793, 0.294], [-1.553, 4.483, 0.294], [-3.106, 1.793, 0.294], [0.0, 1.793, 2.193], [-7.765, -0.897, 2.193], [-9.318, 1.793, 2.193], [-4.659, -0.897, 2.193], [-6.212, 1.793, 2.193], [-1.553, 4.483, 2.193], [-3.106, 1.793, 2.193], [-9.318, 0.0, 2.781], [-6.212, 0.0, 2.781], [-7.765, 2.69, 2.781], [-3.106, 0.0, 2.781], [-4.659, 2.69, 2.781], [0.0, 0.0, 2.781], [-1.553, 2.69, 2.781], [-9.318, -0.006, 4.716], [-6.236, 0.005, 4.694], [-7.769, 2.696, 4.685], [-3.09, -0.002, 4.695], [-4.668, 2.692, 4.657], [0.01, -0.003, 4.716], [-1.542, 2.688, 4.702], [0.008, 1.788, 5.285], [-7.775, -0.914, 5.305], [-9.295, 1.79, 5.287], [-4.674, -0.895, 5.205], [-6.219, 1.809, 5.254], [-1.535, 4.477, 5.267], [-3.123, 1.809, 5.215], [-4.672, -0.869, 7.076], [-3.155, 1.826, 7.109], [-6.189, 1.825, 7.147], [-9.268, 1.784, 7.197], [-1.538, 4.453, 7.236], [-7.773, -0.931, 7.264], [-0.016, 1.782, 7.251], [-3.149, 0.036, 7.599], [-6.191, 0.037, 7.658], [-1.619, 2.633, 7.679], [-4.674, 2.775, 7.741], [-10.794, 2.645, 7.792], [-9.318, 0.028, 7.807], [-7.717, 2.608, 7.904], [-3.107, 0.063, 9.462], [-6.235, 0.091, 9.54], [-0.118, -0.009, 9.666], [-4.577, 2.945, 9.644], [-9.34, -0.146, 9.692], [-1.624, 4.472, 9.684], [-7.484, 2.708, 9.813], [-1.654, 2.651, 9.786], [-7.728, -0.91, 9.76], [-0.047, 1.749, 9.815], [-4.655, -0.596, 10.19], [-3.307, 1.73, 10.235], [-5.943, 1.795, 10.272], [-9.325, 1.827, 11.444], [-4.595, 0.936, 11.529], [-6.105, -0.401, 13.32], [-3.214, 1.971, 13.588], [-2.641, -0.672, 17.073], [-9.905, -0.722, 15.748], [-6.378, 2.102, 17.436], [-2.847, 2.062, 20.711], [-10.086, 2.089, 20.238], [-6.656, -0.647, 21.835]]}, "structure_relaxed_in_r2scan": {"lattice_angstrom": [[0.0, 5.38, 0.0], [-10.871, -2.69, 0.0], [4.236, 3.852, 37.601]], "species": ["K", "K", "K", "K", "Al", "N", "N", "N", "N", "N", "N", "N", "Al", "Al", "Al", "Al", "Al", "Al", "Al", "N", "N", "N", "N", "N", "N", "N", "Al", "Al", "Al", "Al", "Al", "Al", "Al", "N", "N", "N", "N", "N", "N", "N", "Al", "Al", "Al", "Al", "Al", "Al", "Al", "N", "N", "N", "N", "N", "N", "N", "Al", "Al", "Al", "Al", "Al", "Al", "Al", "N", "N", "N", "N", "N", "N", "N", "Al", "Al", "Al", "Al", "Al", "Al", "Al", "N", "N", "N", "N", "N", "N", "N", "Al", "Al", "Al", "Al", "Al", "Al", "Al", "N", "N", "N", "N", "N", "N", "N", "Al", "Al", "Al", "Al", "Al", "Al", "Al", "N", "N", "N", "N", "N", "N", "N", "Al", "Al", "Al", "Al", "Al", "Al", "Al", "N", "N", "N", "N", "N", "Al", "N", "N", "Al", "Al", "Al", "Al", "Al", "K", "N", "K", "K", "K", "K", "K", "K", "K", "K"], "cartesian_positions_angstrom": [[-1.804, 0.936, -12.451], [-9.155, -1.781, -12.433], [-4.074, 3.873, -12.462], [-7.054, 1.073, -12.446], [-0.008, 3.574, -11.343], [-9.43, 0.02, -10.341], [-1.44, 2.71, -10.334], [-0.003, 5.232, -10.316], [-7.769, 2.706, -10.257], [-3.108, 0.021, -10.249], [-6.229, 0.045, -10.217], [-4.639, 2.742, -10.203], [-7.729, -0.892, -9.712], [-3.14, 1.804, -9.71], [-6.178, 1.842, -9.672], [-10.872, -1.037, -9.626], [-4.69, -0.845, -9.655], [-1.665, 4.488, -9.598], [-9.213, 1.796, -9.597], [-7.79, -0.886, -7.776], [-10.87, -0.943, -7.757], [-3.079, 1.805, -7.772], [-9.318, 1.778, -7.726], [-1.554, 4.469, -7.726], [-6.212, 1.816, -7.734], [-4.661, -0.872, -7.726], [-4.65, 2.706, -7.204], [-6.223, 0.018, -7.201], [-7.752, 2.705, -7.177], [-3.118, 0.017, -7.174], [-9.317, -0.018, -7.162], [-1.553, 2.673, -7.161], [-10.871, 2.658, -7.139], [-9.324, -0.005, -5.262], [-6.221, 0.002, -5.272], [-7.768, 2.695, -5.264], [-3.102, 0.005, -5.262], [-4.651, 2.691, -5.274], [-0.0, -0.006, -5.251], [-1.546, 2.685, -5.261], [0.0, 1.789, -4.678], [-7.762, -0.895, -4.688], [-9.312, 1.791, -4.685], [-4.664, -0.895, -4.702], [-6.207, 1.795, -4.702], [-1.559, 4.481, -4.685], [-3.11, 1.795, -4.688], [0.0, 1.793, -2.781], [-7.765, -0.897, -2.781], [-9.318, 1.793, -2.781], [-4.659, -0.897, -2.781], [-6.212, 1.793, -2.781], [-1.553, 4.483, -2.781], [-3.106, 1.793, -2.781], [-9.318, 0.0, -2.193], [-6.212, 0.0, -2.193], [-7.765, 2.69, -2.193], [-3.106, 0.0, -2.193], [-4.659, 2.69, -2.193], [0.0, 0.0, -2.193], [-1.553, 2.69, -2.193], [-9.318, 0.0, -0.294], [-6.212, 0.0, -0.294], [-7.765, 2.69, -0.294], [-3.106, 0.0, -0.294], [-4.659, 2.69, -0.294], [0.0, 0.0, -0.294], [-1.553, 2.69, -0.294], [0.0, 1.793, 0.294], [-7.765, -0.897, 0.294], [-9.318, 1.793, 0.294], [-4.659, -0.897, 0.294], [-6.212, 1.793, 0.294], [-1.553, 4.483, 0.294], [-3.106, 1.793, 0.294], [0.0, 1.793, 2.193], [-7.765, -0.897, 2.193], [-9.318, 1.793, 2.193], [-4.659, -0.897, 2.193], [-6.212, 1.793, 2.193], [-1.553, 4.483, 2.193], [-3.106, 1.793, 2.193], [-9.318, 0.0, 2.781], [-6.212, 0.0, 2.781], [-7.765, 2.69, 2.781], [-3.106, 0.0, 2.781], [-4.659, 2.69, 2.781], [0.0, 0.0, 2.781], [-1.553, 2.69, 2.781], [-9.321, -0.003, 4.71], [-6.235, 0.006, 4.69], [-7.77, 2.695, 4.684], [-3.092, 0.001, 4.69], [-4.667, 2.694, 4.659], [0.008, -0.001, 4.708], [-1.546, 2.689, 4.693], [0.004, 1.79, 5.284], [-7.777, -0.912, 5.302], [-9.3, 1.792, 5.289], [-4.672, -0.892, 5.21], [-6.219, 1.809, 5.256], [-1.537, 4.477, 5.265], [-3.121, 1.809, 5.223], [-4.671, -0.866, 7.078], [-3.149, 1.825, 7.114], [-6.192, 1.824, 7.146], [-9.281, 1.787, 7.197], [-1.542, 4.456, 7.206], [-7.778, -0.925, 7.242], [-0.022, 1.786, 7.224], [-3.14, 0.032, 7.613], [-6.197, 0.034, 7.666], [-1.614, 2.642, 7.705], [-4.673, 2.774, 7.744], [-10.814, 2.656, 7.795], [-9.328, 0.023, 7.806], [-7.726, 2.614, 7.9], [-3.107, 0.061, 9.464], [-6.237, 0.086, 9.534], [-0.125, -0.001, 9.662], [-4.584, 2.942, 9.632], [-9.341, -0.147, 9.68], [-1.63, 4.48, 9.76], [-7.49, 2.708, 9.795], [-1.658, 2.653, 9.753], [-7.729, -0.908, 9.789], [-0.046, 1.754, 9.882], [-4.659, -0.602, 10.211], [-3.314, 1.738, 10.25], [-5.954, 1.796, 10.277], [-9.336, 1.817, 11.514], [-4.603, 0.936, 11.496], [-6.052, -0.29, 13.46], [-3.009, 1.721, 13.617], [-2.644, -0.789, 17.22], [-9.895, -0.745, 15.879], [-6.388, 2.045, 17.609], [-2.825, 1.978, 20.941], [-10.104, 1.918, 20.38], [-6.573, -0.674, 21.997]]}}], "notes_on_the_results": {"known_limit": "This design's search didn't favour stoichiometric faces.", "notes": ["the chemical potentials given are in the middle of the range that the two crystals allow; the search could add or remove atoms at those, as if from a reservoir, and the interface energy includes what that gained; had the two crystals been their only source, with pure elements left over, the same cells would give about 2.2 J/m², or less if those elements reacted in turn"]}, "run_times": ["structure search with the learned potential PET-MAD (140 atoms): 496 s on 16 vCPUs (AMD EPYC).", "r²SCAN relaxation in our DFT code (140 atoms): 355 s on 16 vCPUs (Intel Xeon).", "r²SCAN single point in our DFT code (140 atoms): 308 s on 16 vCPUs (AMD EPYC)."]}